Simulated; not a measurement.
{"formula": "Li2SnI6", "space_group": "P-31m", "property": "effective masses", "method": {"name": "r²SCAN+rVV10 without spin–orbit coupling or phonons, as the bare bands' conductivity masses, averaged over each edge's carriers at 300 K", "program": "The DFT code and BoltzTraP2 26.3.1", "known_error": "In our tests against HSE06 with spin–orbit coupling, r²SCAN's mean masses were 8% off for the electrons of 12 semiconductors and 13% off for the holes of nine, which were mostly too light."}, "notes": ["A carrier's mass is the harmonic mean over directions.", "The distance to the next band is the least at one k-point, among the states within 0.1 eV of the edge.", "Spin–orbit coupling on its heavy atoms can change the masses markedly.", "Coordinates of k are in the reciprocal axes of the conventional cell.", "The remaining notes are on the crystal's structure and ground state.", "With spin–orbit coupling a gap in r²SCAN+rVV10 is usually too narrow, so it needn't be nearer the real one than the gap without."], "caution": "The crystal's structure or ground state is in some doubt; see the notes after the results.", "structure": {"cell": {"a": 7.207, "c": 6.916}, "sites": [["Li", "2c", "1/3", "2/3", 0], ["Sn", "1a", 0, 0, 0], ["I", "6k", 0.3259, 0, 0.2422]], "relaxed_in": "r²SCAN+rVV10", "starting_structure": "a calculated one, made by putting other elements into a structure from the Materials Project or the Crystallography Open Database and relaxing it with the learned potential PET-OMat"}, "values": {"electron_mass_mₑ": 0.53, "electron_masses_by_direction_mₑ": {"in the ab plane": 0.51, "along c": 0.57}, "electron_density_of_states_mass_mₑ": 0.81, "effective_density_of_conduction_states_at_300_K_per_cm3": 1.8e+19, "conduction_bottom_at": "near k = (0.67, −0.33, 0.31)", "distance_to_the_next_conduction_band_eV": 3.74, "hole_mass_mₑ": 1.4, "hole_masses_by_direction_mₑ": {"in the ab plane": 1.2, "along c": 2.7}, "hole_density_of_states_mass_mₑ": 5.9, "effective_density_of_valence_states_at_300_K_per_cm3": 3.6e+20, "valence_top_at": "near k = (0.12, 0.12, 0.11)", "distance_to_the_next_valence_band_eV": 0.0}, "ground_state": {"method": "r²SCAN+rVV10", "program": "dft", "energy_above_hull_meV_per_atom": 7, "magnetic_order": "none"}, "notes_on_the_results": {"notes": ["The remaining notes are on the crystal's structure and ground state.", "At its size, the gap in r²SCAN+rVV10 is typically 20 to 40% too narrow, by our tests, and can be under half the real one."]}, "run_times": {"this_property": ["r²SCAN+rVV10 single point with band energies, 3 runs (9 atoms, 4×4×4 k-mesh): from 9 s (bands at 1 k-point) to 17 s (bands at 34 k-points) on 4 vCPUs (Intel Xeon), summing to 36 s.", "r²SCAN+rVV10 single point with band energies, 4 runs (9 atoms, 4×4×4 k-mesh): from 9 s (bands at 195 k-points) to 24 s (bands at 320 k-points) on 16 vCPUs (Intel Xeon), summing to 65 s.", "BoltzTraP2, band interpolation and Boltzmann transport (9 atoms, 7 bands, 450 irreducible k-points): 16 s on 4 vCPUs (Intel Xeon).", "Together these used 21 vCPU-minutes."]}}